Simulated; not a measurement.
{"title": "Selective deposition: binding and first reactions of HfCp₂Me₂ [bis(cyclopentadienyl)dimethylhafnium] on AlN(0001), with NH₂ on three in four of the top Al atoms and NH₃ on the rest", "notation": "A star marks what is bound to the surface. Cp is cyclopentadienyl and Me is methyl.", "series": [{"series": "Selective deposition: HfCp₂Me₂ [bis(cyclopentadienyl)dimethylhafnium] on each surface", "what_changes": "the surface"}, {"series": "Selective deposition: each precursor on AlN(0001), with NH₂ on three in four of the top Al atoms and NH₃ on the rest", "what_changes": "the precursor"}], "method": {"slab": "The slab was cut from the bulk crystal, with 4 bilayers, and H on three in four of the back's N atoms, which fills its bands. The lowest 2 bilayers and those H are held. The best arrangements from annealing with the learned potential PET-MAD-S were at most 0.01 eV lower in DFT. For this record DFT relaxed all but the 57 held atoms of the slab's 144 (Al₄₈N₆₀H₃₆), in a periodic cell of 10.75 by 10.75 Å at 120° (1.00 nm²) that is 32.5 Å high.", "dft": "Plane-wave PAW DFT, with a cutoff of 510 eV (around which the plane waves fade out), the Γ point alone, Gaussian smearing of 0.01 eV and a dipole correction. Each gas is one molecule in a box, at the same cutoff. Structures were converged on r²SCAN+rVV10's own forces, to 0.03 eV/Å unless a doubt says otherwise, by our optimiser, in which a learned potential only chooses the next point. Each energy is then a single point with a search for lower electronic states, magnetic ones included. The values in HSE06-D3(BJ), optB88-vdW, rev-vdW-DF2 and ωB97M-V are such single points on r²SCAN+rVV10's structures, and not those methods' own minima or saddles. ωB97M-V was run only where r²SCAN+rVV10 gives the slab a gap of over 1.2 eV in all the states concerned.", "search_for_poses": "Poses of the whole molecule were proposed by the learned potential PET-MAD-S 1.6.0 and another learned potential, from 240 starts and by brief heating. DFT relaxed 6 of the lowest. The bound state is the lowest that stayed whole, of those and of the reactions' own starts, and a lower one may exist.", "search_for_reactions": "The sorts of reaction were chosen by rule, from the molecule's groups and the face's sites. Each was searched with the potential PET-MAD (PET-MAD-S 1.6, learned from r²SCAN without spin), with D3(BJ) added, from many docked starts at a few sites of each kind and from the lowest poses, by climbing from half-made bonds and by driving them. A second search with a learned potential proposed further paths. DFT followed the likeliest paths of the likeliest sorts, going by their tops and by how firmly their products are held. A product is its own path's, and a lower one may lie at another site. A saddle has a negative curvature in DFT, and was followed down on both sides. No barrier was searched for between the gas, the bound state and a path's own start. A lower path, or another reaction altogether, may exist.", "warnings": "The optimiser's points go through the program's interface for dynamics, which can warn of a trajectory's energy whenever the search jumps to an unrelated structure. A real change of electronic state at a given structure shows against its single point, and is then listed as a doubt.", "states": "All of these are r²SCAN+rVV10's, unless a key names another method. An atom's number is its place in the cell, and a bonded neighbour is any atom within about 1.3 times the sum of the covalent radii, which at a saddle can be a mere contact. Energies count from the surface before the step, with any arriving gas far away. An imaginary wavenumber is from DFT's curvature along a direction that the optimiser's model gave, so its size is a lower limit. A slab's gap and edges are those of the whole thin slab at its k-points, surface states and underside included, so they aren't the material's own. Where a molecule has no bound empty level, its LUMO is a state of its box. The dipole is the whole cell's, and is positive where its positive end is on top. Lists of vibrations hold the other atoms still, and so can give a smaller imaginary one. Positions are those of the molecule and the atoms that hold it, with the vacuum along +z."}, "known_errors": ["This method's transition states missed our check against measurements: r²SCAN+rVV10 put 18 of 19, mostly of small molecules on silicon and metals, lower against the gas than experiments do, and was off by 0.38 eV on average (76% of their mean size, or 3.7 decades in a rate at 250 °C), and rev-vdW-DF2 by 0.30 eV (59%). A second check judged r²SCAN+rVV10's mean errors by pass marks that we fixed beforehand. Its measurements are mostly of small molecules, and its desorptions mostly of weakly bound ones, near 200 K. The 55 free-energy barriers to desorption from metals were 22% off, mostly too high, which passes, but is no better than guessing one value for all (rev-vdW-DF2 was 30% off, mostly too low, and misses). Without Au and Ag r²SCAN+rVV10's error is 32%, which would miss. The 31 on bare oxides and graphite were 18% off, which passes (rev-vdW-DF2 was 29% off, and misses). The 20 prefactors of desorption were 1.5 decades off, mostly too high, which only just passes, but is no better than guessing one value for all. The 16 free-energy barriers to a first reaction on metals were 26% off, mostly too low, which misses (rev-vdW-DF2 was 26% off, mostly too low, and misses). The 14 free-energy barriers to a layer's decomposition on metals were 51% off, mostly too high, which misses, and is no better than guessing one value for all (rev-vdW-DF2 was 50% off, and misses). The worst was four times too high, in a perfect layer that left its fragments no free site, and 3 more layers gave no value. The 10 chances that a precursor reacts at a collision were 4.2 decades off, too high in 8, which misses, and is no better than guessing one value for all (rev-vdW-DF2 was 4.0 decades off, too high in 8, and misses). About half of those references are our estimates from the dose that saturates a face, whereas the calculation is for its best site. The 12 chances that H₂ or CH₄ reacts at a collision with a metal were 1.6 decades off, too high in 12, which passes (rev-vdW-DF2 was 1.0 decades off, too high in 10, and passes). The 43 full layers' densities were 27% off, which misses. On metals the outcome was right for 42 of 43 molecules that react on heating, and 18 of 27 that leave whole, which misses. Another 5 of its slowest cases hadn't ended. No rate was checked for a precursor of Mo, Ru or Hf, on a native oxide, or for any precursor on a layer.", "In r²SCAN+rVV10, 39 bound states moved by 0.02 eV on average (1% of the binding), and by 0.2 eV at most. The tops of 34 fastest reactions moved by 0.11 eV (11% of the barrier): four were lower by 0.1 to 0.5 eV, and three were higher, the worst by 0.8 and 1.2 eV. Once a slower reaction's top fell by 0.5 eV, which made it the fastest. Both searches share their potentials and their rules for sites, so they can miss the same path.", "Outside the rates, energies are electronic ones, extrapolated to no smearing, with no zero-point, thermal or entropy terms and no spin–orbit coupling. They hold for this slab and coverage, and the slab's size wasn't varied for this case.", "The face is one ideal slab, without steps, defects or impurities other than any that its description names, and it carries one such molecule in each cell.", "These are calculated steps on ideal slabs, and no forecast of whether or where a film grows, even where the methods agree. A rule that we built on such steps called 22 of 50 published cases of selective deposition rightly (44%), where always saying “no selectivity” gets 25."], "doubts": ["Some of these results are doubtful; see the notes after them."], "binding": {"value": {"quantity": "adsorption energy, which is negative where it binds. With its sign turned it's the barrier to desorption, if none lies in the way of adsorption", "eV": {"r²SCAN+rVV10": -0.68, "HSE06-D3(BJ)": -0.74, "optB88-vdW": -0.82, "rev-vdW-DF2": -0.59, "ωB97M-V": -0.8}, "agreement": "The slab's 5 methods with dispersion agree on the sign, and span 0.23 eV, or 34% of r²SCAN+rVV10's value."}, "relaxed_poses_above_the_lowest_in_r²SCAN+rVV10_eV": "0.00, 0.03, 0.04, 0.04, 3.06 (it reacted), 3.20 (it reacted). These are the relaxations' own energies, before any search for a lower magnetic state.", "held_by": "no bond or hydrogen bond, going by distances", "shortest_distances_Å": {"its H to the face's N": 2.58}, "states": {"the surface alone": {"bonded_neighbours_Å": {"N133": "H135 1.01, H134 1.01, Al93 1.85", "N136": "H138 1.01, H137 1.01, Al94 1.85"}, "bader_charges_e": {"N133": -1.52, "N136": -1.52}, "gap_eV": {"r²SCAN+rVV10": 2.88, "HSE06-D3(BJ)": 3.47}, "band_edges_from_the_vacuum_eV": {"r²SCAN+rVV10": {"highest_filled": -5.23, "lowest_empty": -2.35}, "HSE06-D3(BJ)": {"highest_filled": -5.87, "lowest_empty": -2.41}}, "dipole_e_Å": -0.86}, "the free molecule": {"bonded_neighbours_Å": {"Hf145": "12 C at 2.24 to 2.53", "H153": "C148 1.08", "H162": "C157 1.08"}, "bader_charges_e": {"Hf145": 2.17, "H153": 0.04, "H162": 0.04}, "homo_lumo_gap_eV": {"r²SCAN+rVV10": 4.42, "HSE06-D3(BJ)": 5.3}}, "the bound molecule": {"bonded_neighbours_Å": {"N133": "H135 1.01, H134 1.02, Al93 1.86", "N136": "H138 1.01, H137 1.02, Al94 1.86", "Hf145": "12 C at 2.24 to 2.54", "H153": "C148 1.08", "H162": "C157 1.08"}, "bader_charges_e": {"N133": -1.54, "N136": -1.54, "Hf145": 2.18, "H153": 0.07, "H162": 0.06, "sum over the atoms from the gas": -0.02}, "gap_eV": {"r²SCAN+rVV10": 2.84, "HSE06-D3(BJ)": 3.42}, "dipole_e_Å": -1.13}}, "vibrations": {"method": "r²SCAN+rVV10, harmonic, with imaginary wavenumbers written as negative", "moving_atoms": "C12H16Hf", "zero_point_energy_less_the_reactants_eV": 0.01, "wavenumbers_per_cm": [3239, 3237, 3226, 3223, 3220, 3219, 3212, 3209, 3201, 3190, 3068, 3067, 3062, 3059, 2984, 2982, 1472, 1469, 1468, 1466, 1437, 1436, 1430, 1425, 1395, 1394, 1391, 1390, 1290, 1287, 1165, 1152, 1150, 1149, 1094, 1087, 1085, 1081, 1042, 1037, 1036, 1033, 934, 930, 919, 910, 865, 862, 862, 858, 846, 829, 826, 822, 817, 809, 647, 635, 631, 630, 619, 616, 521, 483, 474, 441, 296, 294, 290, 284, 251, 248, 220, 214, 188, 171, 149, 137, 136, 68, 52, 50, 40, 36, 22, 11, 7]}, "positions_Å": "Al93 7.17 0.00 15.06; Al94 7.17 3.10 15.06; N133 7.11 0.00 16.92; H134 7.21 -0.97 17.22; H135 7.90 0.46 17.37; N136 7.19 3.15 16.93; H137 6.29 3.56 17.20; H138 7.18 2.23 17.36; Hf145 7.89 1.43 21.49; C146 5.63 2.47 21.61; C147 5.84 2.12 20.25; C148 5.87 0.71 20.17; C149 5.69 0.19 21.47; C150 5.52 1.28 22.36; H151 5.54 3.48 22.00; H152 5.96 2.81 19.43; H153 6.06 0.14 19.28; H154 5.70 -0.85 21.75; H155 5.38 1.21 23.43; C156 9.91 2.36 20.30; C157 8.85 3.29 20.16; C158 8.57 3.83 21.44; C159 9.45 3.23 22.37; C160 10.27 2.32 21.66; H161 10.33 1.76 19.51; H162 8.34 3.54 19.23; H163 7.82 4.58 21.66; H164 9.47 3.41 23.43; H165 11.02 1.68 22.10; C166 8.71 -0.38 20.44; H167 8.12 -1.27 20.67; H168 9.74 -0.57 20.75; H169 8.72 -0.27 19.35; C170 8.22 0.71 23.59; H171 7.88 1.40 24.36; H172 9.28 0.52 23.77; H173 7.67 -0.23 23.76"}, "reactions": [{"sort": "exchange of its Me with the face's N–H", "equation": "N–H* + HfCp₂Me₂ → N–Hf(C₅H₅)₂Me* + CH₄", "outcome": "All the structures that it had calculated, on any proposed path, were then linked to their near neighbours. The top that is given is the highest structure on the lowest such chain from the whole molecule to a product of this sort, perhaps at another site. That product lies at about -0.0 eV in r²SCAN+rVV10, but the products that are given are the first search's. Any doubts or notes on a saddle or a path are the first search's. The product has a lower form, which a learned potential found and DFT relaxed, and the way to it wasn't calculated.", "doubts": ["Its top is the highest structure on the lowest way through all that DFT's search calculated, and may be no true saddle.", "Some of these results are doubtful; see the notes after them."], "values": [{"quantity": "barrier, from the bound molecule to the approximate top", "eV": {"r²SCAN+rVV10": 2.32, "HSE06-D3(BJ)": 2.41, "optB88-vdW": 2.31, "rev-vdW-DF2": 2.25}, "agreement": "The slab's 4 methods with dispersion span 0.16 eV, or 7% of r²SCAN+rVV10's value."}, {"quantity": "energy of the approximate top, from the reactants apart", "eV": {"r²SCAN+rVV10": 1.63, "HSE06-D3(BJ)": 1.67, "optB88-vdW": 1.49, "rev-vdW-DF2": 1.66}, "agreement": "The slab's 4 methods with dispersion agree on the sign, and span 0.18 eV, or 11% of r²SCAN+rVV10's value."}, {"quantity": "reaction energy with all the products on the surface, from the reactants apart", "eV": {"r²SCAN+rVV10": -0.34, "HSE06-D3(BJ)": -0.53, "optB88-vdW": -0.6, "rev-vdW-DF2": -0.18}, "agreement": "The slab's 4 methods with dispersion agree on the sign, and span 0.42 eV, or 124% of r²SCAN+rVV10's value."}, {"quantity": "reaction energy with the by-product in the gas, from the reactants apart", "eV": {"r²SCAN+rVV10": -0.12, "HSE06-D3(BJ)": -0.29, "optB88-vdW": -0.3, "rev-vdW-DF2": 0.03}, "agreement": "The slab's 4 methods with dispersion lie on both sides of zero, and span 0.33 eV, or 275% of r²SCAN+rVV10's value."}, {"quantity": "the same, with the product in its settled form", "eV": {"r²SCAN+rVV10": -0.44, "HSE06-D3(BJ)": -0.62, "optB88-vdW": -0.59, "rev-vdW-DF2": -0.26}, "agreement": "The slab's 4 methods with dispersion agree on the sign, and span 0.36 eV, or 82% of r²SCAN+rVV10's value."}, {"quantity": "desorption energy of the by-product, which includes the surface's relaxation afterwards, with no barrier searched for", "eV": {"r²SCAN+rVV10": 0.22, "HSE06-D3(BJ)": 0.24, "optB88-vdW": 0.3, "rev-vdW-DF2": 0.22}, "agreement": "The slab's 4 methods with dispersion agree on the sign, and span 0.08 eV, or 36% of r²SCAN+rVV10's value."}], "states": [{"state": "the approximate top", "lengths_Å": {"H130–C170": 1.23, "Hf145–N129": 4.08, "N129–H130": 1.68, "Hf145–C170": 2.4}, "bonded_neighbours_Å": {"N129": "H132 1.03, H131 1.03, Al92 1.93", "H130": "C170 1.23", "Hf145": "H171 2.09, 12 C at 2.22 to 2.53", "C170": "H173 1.09, H172 1.09, H171 1.12, H130 1.23, Hf145 2.40"}, "bader_charges_e": {"N129": -1.52, "H130": 0.29, "Hf145": 2.16, "C170": -0.41}, "gap_eV": {"r²SCAN+rVV10": 1.66, "HSE06-D3(BJ)": 2.58}, "dipole_e_Å": 0.27}, {"state": "the path's end", "is": "a minimum", "energy_eV": -0.34, "lengths_Å": {"H109–C166": 1.09, "Hf145–N106": 2.23, "N106–H109": 6.16, "Hf145–C166": 6.06, "Hf145–N116": 2.35}, "bonded_neighbours_Å": {"N106": "H107 1.03, H108 1.03, Al85 1.89, Hf145 2.23", "H109": "C166 1.09", "N116": "H117 1.02, H118 1.03, Al88 1.93, Hf145 2.35", "Hf145": "N106 2.23, N142 2.27, N116 2.35, C170 2.28, C160 2.34, C146 2.41, C150 2.83", "C166": "H169 1.09, H167 1.09, H168 1.09, H109 1.09"}, "bader_charges_e": {"N106": -1.59, "H109": -0.03, "N116": -1.52, "Hf145": 2.39, "C166": 0.0}, "gap_eV": {"r²SCAN+rVV10": 1.58, "HSE06-D3(BJ)": 1.87}, "dipole_e_Å": -1.71, "other_bonds_since_the_reactants": "N142–Hf145 formed, and Hf145–C147, Hf145–C148, Hf145–C149, Hf145–C157, Hf145–C158 and Hf145–C159 parted"}, {"state": "the surface after the step", "is": "a minimum", "lengths_Å": {"Hf145–N106": 2.23, "Hf145–N116": 2.35}, "bonded_neighbours_Å": {"N106": "H107 1.03, H108 1.03, Al85 1.89, Hf145 2.23", "N116": "H117 1.02, H118 1.03, Al88 1.92, Hf145 2.35", "Hf145": "N106 2.23, N142 2.28, N116 2.35, C170 2.27, C160 2.34, C146 2.41, C150 2.83"}, "bader_charges_e": {"N106": -1.59, "N116": -1.52, "Hf145": 2.39}, "gap_eV": {"r²SCAN+rVV10": 1.57, "HSE06-D3(BJ)": 1.86}, "band_edges_from_the_vacuum_eV": {"r²SCAN+rVV10": {"highest_filled": -5.51, "lowest_empty": -3.94}, "HSE06-D3(BJ)": {"highest_filled": -5.91, "lowest_empty": -4.05}}, "dipole_e_Å": -1.74, "other_bonds_since_the_reactants": "N142–Hf145 formed, and Hf145–C147, Hf145–C148, Hf145–C149, Hf145–C157, Hf145–C158 and Hf145–C159 parted"}, {"state": "the settled product", "bonded_neighbours_Å": {"N106": "H107 1.03, H108 1.04, Al85 1.91, Hf145 2.25", "N116": "H117 1.02, H118 1.02, Al88 1.94, Hf145 2.39", "Hf145": "N106 2.25, N142 2.34, N116 2.39, C170 2.30, C160 2.56, C150 2.58, C147 2.59, C146 2.59, C149 2.61, C148 2.61"}, "bader_charges_e": {"N106": -1.59, "N116": -1.49, "Hf145": 2.38}, "gap_eV": {"r²SCAN+rVV10": 1.87, "HSE06-D3(BJ)": 2.21}, "dipole_e_Å": -1.37}], "vibrations_at_its_top": {"method": "r²SCAN+rVV10, harmonic, with imaginary wavenumbers written as negative", "moving_atoms": "C12H19HfN", "zero_point_energy_less_the_reactants_eV": -0.06, "wavenumbers_per_cm": [3300, 3252, 3234, 3232, 3223, 3218, 3212, 3208, 3208, 3187, 3185, 3168, 3136, 3108, 3072, 3063, 2987, 2771, 1862, 1588, 1532, 1476, 1472, 1470, 1465, 1462, 1445, 1428, 1399, 1394, 1390, 1385, 1364, 1289, 1286, 1194, 1179, 1150, 1147, 1106, 1102, 1088, 1085, 1083, 1039, 1035, 1034, 1031, 981, 975, 936, 927, 921, 873, 866, 863, 859, 855, 847, 837, 835, 832, 819, 815, 718, 653, 632, 628, 624, 623, 563, 540, 514, 494, 438, 335, 329, 316, 308, 298, 295, 282, 266, 257, 252, 228, 205, 189, 161, 139, 92, 65, 55, 43, 42, 26, 21, 17, -618]}, "positions_Å": {"the approximate top": "Al92 4.47 7.76 15.10; N106 -0.87 4.77 16.90; H109 -0.05 4.24 17.23; N129 4.55 7.81 17.02; H130 4.22 7.33 18.60; H131 5.46 7.34 17.17; H132 4.73 8.80 17.20; Hf145 3.62 8.00 20.99; C146 1.64 6.59 20.34; C147 1.88 6.43 21.74; C148 1.61 7.68 22.37; C149 1.23 8.60 21.36; C150 1.25 7.93 20.11; H151 1.76 5.85 19.57; H152 2.19 5.52 22.23; H153 1.67 7.88 23.42; H154 0.99 9.64 21.51; H155 1.05 8.36 19.15; C156 4.47 8.97 23.10; C157 4.65 7.57 23.22; C158 5.63 7.18 22.28; C159 6.05 8.34 21.57; C160 5.35 9.44 22.10; H161 3.78 9.57 23.68; H162 4.14 6.91 23.90; H163 5.99 6.18 22.11; H164 6.76 8.37 20.77; H165 5.44 10.46 21.77; C166 3.55 9.95 19.93; H167 2.78 9.93 19.16; H168 4.52 10.13 19.46; H169 3.33 10.80 20.58; C170 4.56 6.46 19.41; H171 4.28 6.10 20.43; H172 5.65 6.44 19.34; H173 4.18 5.63 18.81", "the surface after the step": "Al92 4.49 7.76 14.98; N106 4.38 13.89 16.91; N116 6.95 12.50 17.00; N129 4.53 7.67 16.92; H130 3.66 7.25 17.25; H131 5.37 7.08 17.16; H132 4.66 8.56 17.39; N142 4.58 10.93 16.89; Hf145 5.11 12.48 18.48; C146 3.83 14.04 19.79; C147 3.74 13.66 21.17; C148 4.73 14.32 21.88; C149 5.44 15.15 20.99; C150 4.90 15.01 19.71; H151 2.97 14.02 19.13; H152 3.03 12.95 21.57; H153 4.94 14.19 22.93; H154 6.28 15.78 21.25; H155 5.10 15.66 18.87; C156 7.05 10.86 19.95; C157 8.40 10.76 19.66; C158 8.97 12.07 19.69; C159 7.96 12.97 19.99; C160 6.74 12.25 20.15; H161 6.38 10.03 20.12; H162 8.95 9.84 19.51; H163 10.01 12.31 19.54; H164 8.06 14.04 20.13; H165 5.92 12.59 20.79; C170 3.86 10.93 19.58; H171 4.05 10.98 20.66; H172 4.03 9.89 19.28; H173 2.78 11.12 19.48"}, "notes_on_the_results": {"doubts": ["At saddle 1 none of the step's own bonds is clearly forming or breaking: each is either well beyond a bond's length or little changed by the unstable mode, in which H163 moves most. So it's either a very loose saddle or that of another motion on the way, such as a group's turning. Values that rest on it are this path's, and a better path may lie lower."]}}, {"sort": "exchange of its C₅H₅ with the face's N–H", "equation": "N–H* + HfCp₂Me₂ → N–Hf(C₅H₅)Me₂* + CpH", "reacting_bonds": {"where_the_path's_search_began": "at an NH₂ bonded to one Al, with the proton of a neighbour, an NH₂ bonded to one Al", "bonds_to_form": ["H112–C156", "Hf145–N133"], "bonds_to_break": ["N110–H112"], "bonds_free_to_break_or_stay": ["Hf145–C156", "Hf145–C157", "Hf145–C158", "Hf145–C159", "Hf145–C160"]}, "outcome": "Two saddles were found on the path.", "doubts": ["Some of these results are doubtful; see the notes after them."], "values": [{"quantity": "barrier, from the bound molecule to the highest saddle", "eV": {"r²SCAN+rVV10": 2.57, "HSE06-D3(BJ)": 2.5, "optB88-vdW": 2.45, "rev-vdW-DF2": 2.55}, "agreement": "The slab's 4 methods with dispersion span 0.12 eV, or 5% of r²SCAN+rVV10's value."}, {"quantity": "energy of the highest saddle, from the reactants apart", "eV": {"r²SCAN+rVV10": 1.89, "HSE06-D3(BJ)": 1.76, "optB88-vdW": 1.63, "rev-vdW-DF2": 1.96}, "agreement": "The slab's 4 methods with dispersion agree on the sign, and span 0.33 eV, or 17% of r²SCAN+rVV10's value."}, {"quantity": "reaction energy with all the products on the surface, from the reactants apart", "eV": {"r²SCAN+rVV10": -0.2, "HSE06-D3(BJ)": -0.4, "optB88-vdW": -0.42, "rev-vdW-DF2": -0.01}, "agreement": "The slab's 4 methods with dispersion agree on the sign, and span 0.41 eV, or 205% of r²SCAN+rVV10's value."}, {"quantity": "reaction energy with the by-product in the gas, from the reactants apart", "eV": {"r²SCAN+rVV10": 0.24, "HSE06-D3(BJ)": 0.08, "optB88-vdW": 0.14, "rev-vdW-DF2": 0.39}, "agreement": "The slab's 4 methods with dispersion agree on the sign, and span 0.31 eV, or 129% of r²SCAN+rVV10's value."}, {"quantity": "desorption energy of the by-product, which includes the surface's relaxation afterwards, with no barrier searched for", "eV": {"r²SCAN+rVV10": 0.44, "HSE06-D3(BJ)": 0.48, "optB88-vdW": 0.56, "rev-vdW-DF2": 0.4}, "agreement": "The slab's 4 methods with dispersion agree on the sign, and span 0.16 eV, or 36% of r²SCAN+rVV10's value."}], "notes": ["Where two minima follow each other on the path, the saddle between them wasn't located. They can differ in conformation or in bonding."], "states": [{"state": "saddle 1", "is": "a saddle", "energy_eV": 1.89, "lengths_Å": {"H112–C156": 2.39, "Hf145–N133": 2.46, "N110–H112": 1.01, "Hf145–C156": 3.97, "Hf145–C157": 5.08, "Hf145–C158": 5.07, "Hf145–C159": 3.94, "Hf145–C160": 3.04}, "angles_deg": {"N110–H112–C156": 136, "Hf145–C156–H112": 81, "C156–Hf145–N133": 95, "C157–Hf145–N133": 102, "C158–Hf145–N133": 103, "C159–Hf145–N133": 98, "C160–Hf145–N133": 90}, "imaginary_wavenumber_per_cm": 29, "bonded_neighbours_Å": {"N110": "H111 1.01, H112 1.01, Al86 1.83", "H112": "N110 1.01", "N133": "H134 1.04, H135 1.04, Al93 2.06, Hf145 2.46", "Hf145": "C170 2.19, C166 2.21, C150 2.48, C148 2.48, C149 2.48, C146 2.48, C147 2.49, N133 2.46", "C156": "H161 1.08, C157 1.40, C160 1.42", "C157": "H162 1.08, C156 1.40, C158 1.41", "C158": "H163 1.08, C159 1.40, C157 1.41", "C159": "H164 1.08, C158 1.40, C160 1.42", "C160": "H165 1.09, C159 1.42, C156 1.42"}, "bader_charges_e": {"N110": -1.52, "H112": 0.38, "N133": -1.59, "Hf145": 2.23, "C156": -0.11, "C157": -0.09, "C158": -0.08, "C159": -0.09, "C160": -0.16}, "gap_eV": {"r²SCAN+rVV10": 1.04, "HSE06-D3(BJ)": 1.34}, "dipole_e_Å": -1.53}, {"state": "the path's end", "is": "a minimum", "energy_eV": -0.2, "lengths_Å": {"H112–C156": 1.1, "Hf145–N133": 2.36, "N110–H112": 4.16, "Hf145–C156": 5.9, "Hf145–C157": 6.02, "Hf145–C158": 6.0, "Hf145–C159": 6.02, "Hf145–C160": 5.32}, "bonded_neighbours_Å": {"N110": "H107 1.01, H111 1.01, Al86 1.85", "H112": "C156 1.10", "N133": "H135 1.02, H134 1.04, Al93 1.90, Hf145 2.36", "Hf145": "C166 2.31, C170 2.31, C149 2.56, C150 2.57, C148 2.57, C147 2.58, C146 2.59, N133 2.36, N142 2.36, N136 2.38", "C156": "H112 1.10, H161 1.10, C157 1.49, C160 1.49", "C157": "H162 1.08, C158 1.35, C156 1.49", "C158": "H163 1.08, C157 1.35, C159 1.46", "C159": "H164 1.08, C160 1.35, C158 1.46", "C160": "H165 1.08, C159 1.35, C156 1.49"}, "bader_charges_e": {"N110": -1.51, "H112": 0.06, "N133": -1.56, "Hf145": 2.38, "C156": 0.0, "C157": -0.04, "C158": -0.04, "C159": -0.06, "C160": -0.07}, "gap_eV": {"r²SCAN+rVV10": 2.45, "HSE06-D3(BJ)": 2.89}, "dipole_e_Å": -1.28, "other_bonds_since_the_reactants": "H107–N110, N136–Hf145 and N142–Hf145 formed, and N106–H107 parted"}, {"state": "the surface after the step", "is": "a minimum", "lengths_Å": {"Hf145–N133": 2.36}, "bonded_neighbours_Å": {"N110": "H107 1.01, H111 1.01, Al86 1.85", "N133": "H135 1.02, H134 1.04, Al93 1.90, Hf145 2.36", "Hf145": "C166 2.31, C170 2.31, C149 2.57, C150 2.57, C148 2.57, C147 2.57, C146 2.58, N142 2.36, N133 2.36, N136 2.39"}, "bader_charges_e": {"N110": -1.51, "N133": -1.55, "Hf145": 2.38}, "gap_eV": {"r²SCAN+rVV10": 2.43, "HSE06-D3(BJ)": 2.91}, "band_edges_from_the_vacuum_eV": {"r²SCAN+rVV10": {"highest_filled": -5.61, "lowest_empty": -3.18}, "HSE06-D3(BJ)": {"highest_filled": -6.17, "lowest_empty": -3.26}}, "dipole_e_Å": -1.32, "other_bonds_since_the_reactants": "H107–N110, N136–Hf145 and N142–Hf145 formed, and N106–H107 parted"}], "notes_on_the_results": {"doubts": ["By the path's end, N106–H107 parted too. The energies include that.", "In saddle 1 the molecule comes within 2.6 Å of its periodic image, so the values are those of a crowded layer."]}}], "rates": {"about": "Rates are by transition-state theory, from each named method's energies on r²SCAN+rVV10's structures, with a value for each temperature. The spread is the range of the methods' logarithms. rev-vdW-DF2 and optB88-vdW are close kin, so their agreement shows little. Gases are ideal, with their translation, rigid rotation, symmetry number and spin. Calculated vibrations are r²SCAN+rVV10's harmonic ones, of the whole molecule and of the surface's light atoms that it engages. A small imaginary one counts as real, and any under 50 cm⁻¹ is raised to that. Estimated vibrations come from a rule of ours, which turns a gas's rigid motions into soft vibrations and is fitted to calculated ones, so their prefactors are only typical ones. On 919 calculated states, most of them outside that fit, it misses the free energy's thermal part by 12% on average (about 13-fold in a rate at 280 °C), and by far more with bulky ligands, so it's shifted to match a like calculated state where there is one. Every site is taken to cover 0.2 nm², to match the calculated one, to ignore its neighbours and to trap each molecule that strikes it while it's empty. Desorption follows from that by detailed balance. “At once” marks a constant over kT/h, about 10¹³ s⁻¹, where this theory fails and no spread is given. A reaction's rate is how fast an unreacted site is converted for good, if that were its only reaction. A product can fall back until its by-product leaves, or until a further step uses it up, which is assumed to take a second. Only the time that a site spends unreacted is counted, so a rate can exceed that step's. The rate includes the wait for a molecule, so it can't exceed the collisions, and methods that all reach that limit may still differ on the barrier. Tunnelling, other conformers and a weakly bound molecule's free gliding are left out, so the spread isn't the whole error. These are single steps on an ideal face, and not rates of growth.", "celsius": [150, 250, 350, 450], "gas_pressure_Pa": 10, "log10_collisions_with_a_site_per_second": [4.1, 4.1, 4.1, 4.0], "the_whole_molecule": {"vibrations": "calculated", "entropy_of_adsorption_J_per_mol_K_at_250_C_and_1_bar": -178, "desorption": {"log10_prefactor_per_second_at_250_C": 17.2, "arrhenius_activation_energy_eV_at_250_C": {"r²SCAN+rVV10": 0.57, "rev-vdW-DF2": 0.48, "optB88-vdW": 0.71, "HSE06-D3(BJ)": 0.63, "ωB97M-V": 0.69}, "log10_rate_constant_per_second": {"r²SCAN+rVV10": [10.3, 11.7, 12.5, 13.1], "rev-vdW-DF2": [11.5, 12.6, "at once", "at once"], "optB88-vdW": [8.7, 10.3, 11.4, 12.2], "HSE06-D3(BJ)": [9.6, 11.1, 12.1, 12.7], "ωB97M-V": [9.0, 10.6, 11.6, 12.4], "spread": [2.8, 2.3, null, null]}}, "log10_share_of_sites_taken_if_it_did_not_react": {"r²SCAN+rVV10": [-6.2, -7.6, -8.5, -9.1], "rev-vdW-DF2": [-7.3, -8.5, -9.3, -9.8], "optB88-vdW": [-4.5, -6.2, -7.3, -8.1], "HSE06-D3(BJ)": [-5.5, -7.0, -8.0, -8.7], "ωB97M-V": [-4.8, -6.5, -7.6, -8.3], "spread": [2.8, 2.3, 2.0, 1.7]}}, "reactions": [{"equation": "N–H* + HfCp₂Me₂ → N–Hf(C₅H₅)₂Me* + CH₄", "note": "An approximate top stands in for its transition state, so its rate is rough.", "vibrations": "calculated and estimated", "over_its_transition_state_from_the_bound_molecule": {"log10_prefactor_per_second_at_250_C": 11.9, "arrhenius_activation_energy_eV_at_250_C": {"r²SCAN+rVV10": 2.23, "rev-vdW-DF2": 2.17, "optB88-vdW": 2.23, "HSE06-D3(BJ)": 2.33}, "log10_rate_constant_per_second": {"r²SCAN+rVV10": [-14.7, -9.6, -6.2, -3.6], "rev-vdW-DF2": [-13.9, -8.9, -5.6, -3.2], "optB88-vdW": [-14.7, -9.6, -6.1, -3.6], "HSE06-D3(BJ)": [-15.9, -10.5, -6.9, -4.3], "spread": [2.0, 1.6, 1.3, 1.1]}}, "log10_reverse_rate_constant_per_second": {"r²SCAN+rVV10": [-10.4, -5.8, -2.7, -0.5], "rev-vdW-DF2": [-8.8, -4.6, -1.7, 0.4], "optB88-vdW": [-11.8, -7.0, -3.7, -1.3], "HSE06-D3(BJ)": [-13.1, -8.0, -4.6, -2.1], "spread": [4.3, 3.4, 2.9, 2.5]}, "desorption_of_its_by_product": {"log10_prefactor_per_second_at_250_C": 14.1, "arrhenius_activation_energy_eV_at_250_C": {"r²SCAN+rVV10": 0.19, "rev-vdW-DF2": 0.19, "optB88-vdW": 0.28, "HSE06-D3(BJ)": 0.21}, "log10_rate_constant_per_second": {"r²SCAN+rVV10": [11.8, 12.3, 12.6, 12.8], "rev-vdW-DF2": [11.8, 12.3, 12.6, 12.8], "optB88-vdW": [10.8, 11.5, 11.9, 12.2], "HSE06-D3(BJ)": [11.6, 12.1, 12.4, 12.6], "spread": [1.0, 0.8, 0.7, 0.6]}}, "log10_chance_that_a_colliding_molecule_reacts_before_it_leaves": {"r²SCAN+rVV10": [-25.0, -21.3, -18.7, -16.8], "rev-vdW-DF2": [-25.4, -21.6, -18.9, -17.0], "optB88-vdW": [-23.3, -19.9, -17.5, -15.8], "HSE06-D3(BJ)": [-25.5, -21.6, -19.0, -17.1], "spread": [2.2, 1.7, 1.5, 1.3]}, "log10_rate_per_site_per_second_if_it_were_the_only_reaction": {"r²SCAN+rVV10": [-20.9, -17.2, -14.6, -12.8], "rev-vdW-DF2": [-21.2, -17.5, -14.9, -13.0], "optB88-vdW": [-19.2, -15.8, -13.5, -11.8], "HSE06-D3(BJ)": [-21.3, -17.6, -14.9, -13.0], "spread": [2.1, 1.8, 1.4, 1.2]}}, {"equation": "N–H* + HfCp₂Me₂ → N–Hf(C₅H₅)Me₂* + CpH", "vibrations": "calculated", "over_its_transition_state_from_the_bound_molecule": {"log10_prefactor_per_second_at_250_C": 11.6, "log10_rate_constant_per_second": {"r²SCAN+rVV10": [-18.3, -12.6, -8.7, -5.9], "rev-vdW-DF2": [-18.1, -12.4, -8.5, -5.7], "optB88-vdW": [-16.9, -11.4, -7.7, -5.0], "HSE06-D3(BJ)": [-17.5, -11.9, -8.1, -5.4], "spread": [1.4, 1.2, 1.0, 0.9]}}, "log10_rate_per_site_per_second_if_it_were_the_only_reaction": {"r²SCAN+rVV10": [-24.5, -20.1, -17.2, -15.0], "rev-vdW-DF2": [-25.4, -20.9, -17.8, -15.5], "optB88-vdW": [-21.4, -17.6, -15.1, -13.2], "HSE06-D3(BJ)": [-23.0, -18.9, -16.1, -14.1], "spread": [4.0, 3.3, 2.7, 2.3]}}]}, "notes_on_the_results": {"doubts": ["The slab is undoped, so the field of the crystal's spontaneous polarisation isn't screened by carriers. Its lowest empty level lies at its back, which narrows its gap and can take an adsorbate's electron."]}, "run_times": ["placing of the adsorbate's starts, by geometry alone: 7 s on 4 vCPUs (Intel Xeon).", "relaxations with a learned potential, and not DFT, 2 runs (173 atoms): 3 to 52 s each on one shared H100.", "anneals by molecular dynamics, and relaxations with a learned potential, and not DFT, 3 runs (162 to 173 atoms): 41 to 99 s each on one shared H100.", "search for poses with the learned potential PET-MAD-S 1.6.0 and D3 (173 atoms): 2,010 s on 16 vCPUs (Intel Xeon).", "r²SCAN+rVV10 relaxation, with the learned potential PET-MAD choosing the steps, 14 runs (144 to 173 atoms): 23 to 499 s each on 16 vCPUs (AMD EPYC, Intel Xeon).", "r²SCAN+rVV10 single point, with a search for lower electronic states, 20 runs (144 to 173 atoms): 43 to 232 s each on 16 vCPUs (AMD EPYC, Intel Xeon).", "r²SCAN+rVV10 relaxation of a molecule in the DFT code, with the learned potential PET-MAD choosing the steps (29 atoms): 40 s on 16 vCPUs (AMD EPYC).", "r²SCAN+rVV10 single point of a molecule in the DFT code, with a search for lower electronic states (29 atoms): 32 s on 16 vCPUs (AMD EPYC).", "search for the step's paths with the learned potential PET-MAD and D3(BJ), 2 runs (173 atoms): 5,556 to 5,807 s each on 32 vCPUs (AMD EPYC).", "first guesses at the step's saddles with the learned potential PET-MAD and D3(BJ), 2 runs (173 atoms): 654 to 701 s each on 16 vCPUs (Intel Xeon).", "searches for saddles and their ends with a learned potential, and not DFT, 6 runs (173 atoms): 35 to 614 s each on one shared H100.", "turning groups about their bonds, with no energies, 2 runs: 3 to 4 s each on 4 vCPUs (Intel Xeon).", "checks of the proposed structures with the learned potential PET-MAD and D3(BJ), 2 runs (173 atoms): 298 to 408 s each on 8 vCPUs (Intel Xeon).", "r²SCAN+rVV10 search for saddles and their ends in the DFT code, with the learned potential PET-MAD choosing the steps, 2 runs (173 atoms): 5,187 to 9,398 s each on 32 vCPUs (Intel Xeon).", "r²SCAN+rVV10 relaxation of a molecule in the DFT code, with the learned potential PET-MAD choosing the steps, 2 runs (5 to 11 atoms): 29 to 33 s each on 8 vCPUs (Intel Xeon).", "r²SCAN+rVV10 single point of a molecule in the DFT code, with a search for lower electronic states, 2 runs (5 to 11 atoms): 34 to 54 s each on 8 vCPUs (Intel Xeon).", "rev-vdW-DF2 single point of a molecule in the DFT code, with a search for lower electronic states (29 atoms): 27 s on 16 vCPUs (AMD EPYC).", "optB88-vdW single point of a molecule in the DFT code, with a search for lower electronic states (29 atoms): 31 s on 16 vCPUs (AMD EPYC).", "HSE06-D3(BJ) single point of a molecule in the DFT code, with a search for lower electronic states (29 atoms): 9 s on one H200.", "rev-vdW-DF2 single point of a molecule in the DFT code, with a search for lower electronic states, 2 runs (5 to 11 atoms): 19 to 31 s each on 8 vCPUs (Intel Xeon).", "optB88-vdW single point of a molecule in the DFT code, with a search for lower electronic states, 2 runs (5 to 11 atoms): 20 to 30 s each on 8 vCPUs (Intel Xeon).", "HSE06-D3(BJ) single point of a molecule in the DFT code, with a search for lower electronic states, 2 runs (5 to 11 atoms): 20 to 37 s each on 8 vCPUs (Intel Xeon).", "rev-vdW-DF2 single point, with a search for lower electronic states, 3 runs (144 to 173 atoms): 28 to 54 s each on 16 vCPUs (AMD EPYC, Intel Xeon).", "optB88-vdW single point, with a search for lower electronic states, 3 runs (144 to 173 atoms): 27 to 86 s each on 16 vCPUs (AMD EPYC, Intel Xeon).", "HSE06-D3(BJ) single point, with a search for lower electronic states (144 atoms): 23 s on one H200.", "rev-vdW-DF2 single points on 5 structures in the DFT code, with a search for lower electronic states, 2 runs (173 atoms): 219 to 244 s each on 16 vCPUs (AMD EPYC).", "optB88-vdW single points on 5 structures in the DFT code, with a search for lower electronic states, 2 runs (173 atoms): 177 to 187 s each on 16 vCPUs (AMD EPYC).", "HSE06-D3(BJ) single points on 5 structures in the DFT code, with a search for lower electronic states, 2 runs (173 atoms): 677 to 792 s each on 16 vCPUs (AMD EPYC).", "r²SCAN+rVV10 search for saddles and their ends in the DFT code, with the learned potential PET-MAD choosing the steps, 2 runs (173 atoms): 1,086 to 1,232 s each on 16 vCPUs (AMD EPYC).", "HSE06-D3(BJ) single point, with a search for lower electronic states, 2 runs (168 to 173 atoms): 143 to 224 s each on 16 vCPUs (AMD EPYC, Intel Xeon).", "ωB97M-V single point, with a search for lower electronic states, 2 runs (168 to 173 atoms): 402 to 613 s each on 16 vCPUs (AMD EPYC, Intel Xeon).", "r²SCAN+rVV10 force constants by finite differences in the DFT code, 24 runs (29 to 173 atoms): 141 to 2,467 s each on 16 vCPUs (AMD EPYC, Intel Xeon).", "ωB97M-V single point, with a search for lower electronic states (144 atoms): 23 s on one H200.", "ωB97M-V single point of a molecule in the DFT code, with a search for lower electronic states (29 atoms): 23 s on one H200.", "r²SCAN+rVV10 force constants by finite differences in the DFT code (11 atoms): 214 s on 8 vCPUs (AMD EPYC).", "r²SCAN+rVV10 single point, with a search for lower electronic states, 2 runs (144 to 173 atoms): 44 to 55 s each on 32 vCPUs (Intel Xeon).", "r²SCAN+rVV10 relaxation, with the learned potential PET-MAD choosing the steps (144 atoms): 28 s on 32 vCPUs (AMD EPYC).", "r²SCAN+rVV10 force constants by finite differences in the DFT code, 5 runs (173 atoms): 170 to 466 s each on 32 vCPUs (AMD EPYC, Intel Xeon).", "rev-vdW-DF2 single point, with a search for lower electronic states (173 atoms): 23 s on 32 vCPUs (AMD EPYC).", "optB88-vdW single point, with a search for lower electronic states (173 atoms): 82 s on 32 vCPUs (Intel Xeon).", "HSE06-D3(BJ) single point, with a search for lower electronic states (173 atoms): 88 s on 32 vCPUs (AMD EPYC).", "ωB97M-V single point, with a search for lower electronic states (173 atoms): 213 s on 32 vCPUs (AMD EPYC)."]}